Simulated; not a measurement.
{"property": "migration barrier of a dopant or an impurity", "host": "MoS2", "host_structure": "bulk 2H", "guest": "Cl", "defect": "interstitial Cl", "charge": 1, "unpaired_electrons": 0, "choice_of_charge": "A rough first look in r²SCAN tried the charges +1 and −1. This one was taken as the lowest of those over part of the gap. It needn't be the stable one at a given Fermi level.", "definition": "The highest point of the lowest path that was found on which the guest can travel without end in at least one direction, counted from the defect's lowest form (a form is a relaxed local minimum), at a fixed charge and spin. As for diffusion in equilibrium, the path needn't pass through that form, though a guest that starts there has to get out of it first. The guest may take a host atom's site while that atom stays beside it (within 3.3 Å for the lowest form, unless the path has a lower one, and about 4.7 Å on the way, or 0.3 Å more in the larger cell). It leaves out the energy to form the defect, and any trapping at others.", "method": "Plane-wave PAW DFT in our DFT code, on the host's measured lattice (Physical Review B 65, 092105, 2002), with the supercell fixed and all atoms free, but for one far atom in each layer, whose two coordinates along the layer were fixed to keep the layers in register. Forms were relaxed from many starts and joined by climbing-image elastic bands, in r²SCAN at 420 eV, in 72 sites with one mean-value k-point. The search then went on from its low forms and hops in 192 sites with one mean-value k-point. In all it took 71 relaxations and 40 bands in r²SCAN. r²SCAN's barrier is from single points on the deciding structures, at 520 eV with 2×2×2 k-points. HSE06's adds to each of those the change from r²SCAN to HSE06 in the 72-site cell, where both relaxed the forms and the bands. HSE06 had no search of its own. The barrier has no spin polarisation. Single points at 420 eV, with the searches' k-points, then tested the lowest form and the highest saddle against r²SCAN's triplet and, if that lay under 2.5 eV above, against a start with opposite spins. Warnings about magnetism can come from those. A charged cell has a uniform background, and no correction, which would nearly cancel in a barrier. There is no zero-point, thermal, spin–orbit or added dispersion term.", "known_errors": "Against measured barriers of interstitials, r²SCAN missed 13 in covalent semiconductors, mostly silicon, by 0.11 eV on average (at worst 0.75 too low); 5 of H, Li and He in TiO₂, SnO₂ and In₂O₃ by 0.42 eV on average (at worst 1.15 too low); and 10 loosely measured ones, most in nitrides, by 0.43 eV on average (at worst 1.15 too low). HSE06 did about as well. None was of a halogen or in HfO₂, ZrO₂ or Al₂O₃, and a measured barrier can include trapping or be along a harder direction. The search can miss a lower form or path. A second one, with other random starts and twice the effort, moved 3 of 97 barriers by over 0.1 eV. VASP, on the same structures, came within 0.02 eV of 18 r²SCAN barriers of closed-shell defects in hosts with a gap, on average, and 0.11 at worst.", "migration_barrier_eV": {"r2SCAN": 0.07, "HSE06": 0.01}, "r2SCAN_barrier_is_for_travel": "within the (0 0 1) plane", "directions": {"about": "These are r²SCAN's as relaxed, and those by extent count from form A. Directions and planes are in the conventional cell, and stand for their equivalents, which together may span more dimensions than one path does. All but the lowest had a lighter search, and so are upper bounds.", "r2SCAN_barriers_by_extent_of_travel_eV": {"within the (0 0 1) plane": 0.07}}, "path": {"about": "Structures and energies here are r²SCAN's as relaxed, before the final single points, and energies count from form A. A letter stands for all of a form's copies by symmetry, and a hop may be taken either way. Up to five of the lowest forms are listed, with those on the path. Other atoms than those named may lie well off their sites.", "forms": {"A": {"r2SCAN_energy_eV": 0.0, "is": "Cl between the sites. Nearest to the guest are 2 S at 2.12 to 2.20 Å."}, "B": {"r2SCAN_energy_eV": 0.06, "is": "Cl between the sites. Nearest to the guest are 1 S at 1.91 Å."}, "C": {"r2SCAN_energy_eV": 0.72, "is": "Cl between the sites. Nearest to the guest are 6 S at 2.60 to 2.61 Å."}, "D": {"r2SCAN_energy_eV": 0.84, "is": "Cl on a site of S, with a displaced S atom 2.8 Å from it. Nearest to the guest are 3 Mo at 2.40 to 2.48 Å and 1 S at 2.77 Å."}, "E": {"r2SCAN_energy_eV": 1.33, "is": "Cl between the sites. Nearest to the guest are 1 S at 2.00 Å."}}, "hops": [{"hop": 1, "between": ["A", "A"], "largest_moves": "Cl by 1.5 Å", "r2SCAN_energies_along_it_eV": [0.0, 0.02, 0.07, 0.06, 0.01], "is_the_highest": true}], "a_sequence_of_hops_that_repeats": [1], "at_the_highest_saddle": "Nearest to the guest are 1 S at 1.91 Å."}, "r2SCAN_as_relaxed_by_sites_in_the_supercell_eV": {"72": 0.05, "192": 0.07, "72, for the larger cell's form and saddle": 0.05}, "structures": {"about": "The cells are the host's measured ones. The atoms are those within 4.5 Å of the guest, in Å from it, as r²SCAN relaxed them. The saddle needn't lie beside the lowest form.", "space_group": "P6_3/mmc (194)", "conventional_cell_ang": [[3.169, 0.0, 0.0], [-1.585, 2.744, 0.0], [0.0, 0.0, 12.324]], "supercell_ang": [[12.676, 0.0, 0.0], [-6.338, 10.978, 0.0], [0.0, 0.0, 24.648]], "lowest_form": ["Cl 0.00 0.00 0.00", "S -0.73 0.42 1.94", "S 0.82 -0.47 -1.98", "S -0.79 2.27 -1.78", "S -2.36 -0.45 -1.79", "S 0.87 -2.31 1.71", "S 2.44 0.40 1.72", "Mo 0.90 -0.52 3.33", "Mo -0.80 0.47 -3.39", "S 0.84 3.16 1.65", "S -2.31 -2.31 1.65", "S -0.76 -3.20 -1.72", "S 2.39 2.26 -1.72", "Mo -0.73 2.32 3.26", "Mo -2.37 -0.52 3.26", "Mo 0.82 -2.35 -3.33", "Mo 2.45 0.47 -3.33", "S -2.31 3.16 1.64", "S -3.89 0.42 1.64", "S 2.39 -3.21 -1.71", "S 3.98 -0.46 -1.71"], "highest_saddle": ["Cl 0.00 0.00 0.00", "S 0.13 -0.08 -1.91", "S -1.50 0.85 2.04", "S 1.76 0.84 2.01", "S 0.14 -1.96 2.01", "S -1.45 2.63 -1.48", "S -3.01 -0.06 -1.48", "S 1.72 2.63 -1.46", "S -1.43 -2.81 -1.46", "Mo 0.14 -0.09 3.53", "S 3.27 -0.07 -1.46", "S 1.69 -2.81 -1.46", "Mo -1.54 0.88 -3.14", "Mo 1.80 0.88 -3.12", "Mo 0.13 -2.01 -3.12", "S 0.13 3.55 1.92", "S -3.02 -1.91 1.92", "S 3.29 -1.91 1.92"]}, "warnings_in_any_run_including_those_set_aside": {"cutoff_below_recommended": "The cutoff of 420 eV is below the recommended 500 eV.", "neb_end_point": "The first end point has a residual force of 0.0613 eV/Å, so the barrier from this end point is underestimated.", "lost_moment": "An atom or the cell lost its initial magnetic moment."}, "run_times": ["a first look at one charge, with several r²SCAN relaxations side by side, in our DFT code (73 atoms): 178 s on 16 vCPUs (AMD EPYC).", "a stretch of the search, which is many r²SCAN relaxations and elastic bands, in our DFT code, 2 runs (73 to 193 atoms): 2,269 to 4,832 s each on 16 vCPUs (AMD EPYC).", "r²SCAN single point, in our DFT code, 2 runs (73 atoms): 17 to 28 s each on 16 vCPUs (AMD EPYC).", "r²SCAN single point, at the higher cutoff and on the finer mesh, in our DFT code, 3 runs (193 atoms): 229 to 260 s each on 16 vCPUs (AMD EPYC).", "relaxations in r²SCAN and then in HSE06, in our DFT code, 2 runs (73 atoms): 89 to 100 s each on 16 vCPUs (AMD EPYC).", "elastic bands in r²SCAN and then in HSE06, with their ends' relaxations, in our DFT code (73 atoms): 429 s on 16 vCPUs (AMD EPYC).", "HSE06 single point, in our DFT code (73 atoms): 69 s on 16 vCPUs (AMD EPYC).", "r²SCAN single points that test a closed shell against spin-polarised states, in our DFT code (193 atoms): 508 s on 16 vCPUs (AMD EPYC).", "r²SCAN and HSE06 single points that test a closed shell against spin-polarised states, in our DFT code, 2 runs (73 atoms): 382 to 427 s each on 16 vCPUs (AMD EPYC)."]}